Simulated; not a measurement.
{"formula": "Sr3Fe3SbSi2O14", "space_group": "P321", "property": "dielectric response", "method": {"name": "r²SCAN+U (U = 2.5 eV on Fe) finite displacements for the vibrations and the Born charges, by forces and Berry phases, and HSE06 perturbation theory for the electronic permittivity, at 0 K, in its magnetic order and averaged over that order's domains", "program": "dft", "known_error": "In our tests of this method on magnetic insulators in which HSE06 gave a value, most of them with a U, the electronic permittivity was typically 5% from the measured one (12 crystals, whose mean errors reached 10%), and the static one typically 7% (15, many measured at room temperature, whose mean errors reached 21%)."}, "notes": ["Perturbation theory here doesn't take r²SCAN with spin, so the electronic permittivity is HSE06's, on the same structure.", "The indices and the reflectance, at normal incidence, hold well below the gap and above the vibrations, and the polarisability is by Clausius and Mossotti's relation. A single permittivity is a mean over directions, and the single index and the reflectance follow from the mean electronic permittivity. The principal indices are listed lowest first, and the birefringence is their spread.", "Tensors have x along a and y in the plane of a and b, and a Born tensor is that of the atom at its site's listed position, with a row for each direction of the field. An element's sites are numbered in the structure's order.", "The listed frequencies are harmonic, at Γ and transverse, with each degenerate set given once. Stability away from Γ wasn't calculated.", "The values leave out spin–orbit coupling.", "The remaining notes are on the crystal's structure and ground state.", "In our tests on oxides, the gap in r²SCAN with a U missed measured ones by 0.5 eV on average, and was about as often too wide as too narrow.", "r²SCAN+U can choose the wrong magnetic order, or give one to a crystal that really has none."], "caution": "Some of these results are doubtful; see the notes after them.", "values": {"static_permittivity": null, "electronic_permittivity": 3.33, "ionic_permittivity": null, "refractive_index": 1.82, "principal_refractive_indices": [1.81, 1.81, 1.853], "birefringence": 0.043, "reflectance_below_the_gap": 0.085, "electronic_polarisability_Å3_per_formula_unit": 32.4, "static_permittivity_tensor": null, "electronic_permittivity_tensor": [[3.27, 0, 0], [0, 3.27, 0], [0, 0, 3.43]], "born_charges_e": [{"site": "Sr", "mean": 2.59, "tensor": [[2.84, 0, 0], [0, 2.35, 0.04], [0, -0.09, 2.57]]}, {"site": "Fe", "mean": 3.04, "tensor": [[3.19, 0, 0], [0, 2.79, 0.22], [0, -0.45, 3.13]]}, {"site": "Sb", "mean": 4.7, "tensor": [[3.93, 0, 0], [0, 3.93, 0], [0, 0, 6.23]]}, {"site": "Si", "mean": 3.3, "tensor": [[3.61, 0.15, 0], [-0.15, 3.61, 0], [0, 0, 2.68]]}, {"site": "O1", "mean": -1.83, "tensor": [[-1.7, -0.01, 0], [0.01, -1.7, 0], [0, 0, -2.09]]}, {"site": "O2", "mean": -2.05, "tensor": [[-1.74, -0.14, 0.6], [-0.04, -1.84, 0.41], [0.64, 0.39, -2.57]]}, {"site": "O3", "mean": -2.04, "tensor": [[-3.02, 0.34, 0.04], [0.44, -1.56, -0.15], [0.01, -0.14, -1.52]]}], "infrared_active_frequencies_cm-1": [39, 74, 79, 100, 111, 126, 135, 144, 163, 183, 188, 237, 242, 251, 258, 285, 304, 323, 323, 429, 437, 480, 519, 527, 538, 580, 588, 623, 628, 691, 852, 878, 910, 979], "permittivity_that_each_adds": null, "other_optical_frequencies_cm-1": [123, 186, 195, 224, 335, 539, 591, 740, 883, 987], "highest_polar_longitudinal_frequency_cm-1": 1016}, "structure": {"cell": {"a": 8.329, "c": 5.166}, "sites": [["Sr", "3e", 0.4324, 0, 0], ["Fe", "3f", 0.7515, 0, 0.5], ["Sb", "1a", 0, 0, 0], ["Si", "2d", "1/3", "2/3", 0.4628], ["O", "2d", "1/3", "2/3", 0.7726], ["O", "6g", 0.0888, 0.2201, 0.7731], ["O", "6g", 0.168, 0.6932, 0.3315]], "relaxed_in": "r²SCAN+U (U = 2.5 eV on Fe)", "starting_structure": "a calculated one from the Materials Cloud three-dimensional crystals database, as copied in the data set Massive Atomic Diversity"}, "ground_state": {"method": "r²SCAN+U", "program": "dft", "energy_above_hull_meV_per_atom": 0, "magnetic_order": "ferrimagnetic", "kind_of_order_is_decided_in_this_method": false}, "notes_on_the_results": {"notes": ["The static permittivity is too unsure to count as a result. It rests on a polar vibration so soft, at 39 cm⁻¹, that a small error in the forces would change it by more than a fifth. As calculated, the static permittivity would be 12.8 in the plane of a and b and 31.2 along c, with a mean of 18.9. The polar vibrations' mean frequency, weighted by what each adds and taken over inverse squares, is only roughly 53 cm⁻¹.", "The lowest optical vibration's kinetic energy is 72% O and 23% Sr, and the highest one's 57% O and 43% Si.", "For comparison, the crystal was relaxed again and calculated wholly in PBEsol, with a U of 3.5 eV on Fe. Its volume there is 0.9% smaller. That gives a mean electronic permittivity of 3.94 and no firm static one, with the lowest vibration at 25 cm⁻¹. That relaxation, and any run in PBEsol with phonons or Berry phases, count in this record's times, but not in its values.", "The remaining notes are on the crystal's structure and ground state.", "The magnetic order is undecided, since most of the net moment is that of Fe spins, alone or in chains or layers, on which the other spins' couplings largely cancel, and no order was obtained that differs only in that these alternate.", "A non-collinear magnetic order, of which none was calculated, is likely to be lower."]}, "run_times": {"this_property": ["r²SCAN+U finite-difference Γ-point phonons with their ground state (23 atoms, 36 k-points, spin-polarised): 24 min on 16 vCPUs (AMD EPYC).", "r²SCAN+U single point with Berry-phase polarisation, 70 runs (23 atoms, 45 k-points, spin-polarised): 53 s to 1.9 min each on 16 vCPUs, summing to 92 min.", "HSE06 single point (23 atoms, 9 k-points, spin-polarised): 26 s on 16 vCPUs (AMD EPYC).", "HSE06 DFPT permittivity and Born charges with their ground state (23 atoms, 9 k-points, spin-polarised): 7.3 min on 16 vCPUs (AMD EPYC).", "PBEsol+U single point (23 atoms, 36 k-points, spin-polarised): 26 s on 4 vCPUs (AMD EPYC).", "PBEsol+U single point (23 atoms, 120 k-points, spin-polarised): 27 s on 16 vCPUs (AMD EPYC).", "PBEsol+U relaxation (23 atoms, 36 k-points, spin-polarised, 7 steps): 22 s on 16 vCPUs (AMD EPYC).", "PBEsol+U single point with band energies, 3 runs (23 atoms, 120 k-points, spin-polarised): from 35 s (bands at 30 k-points) to 44 s (bands at 58 k-points) on 16 vCPUs (AMD EPYC), summing to 2.0 min.", "PBEsol+U DFPT Γ-point phonons, permittivity and Born charges with their ground state (23 atoms, 48 k-points, 360-point k-mesh for the field's response in a reduced basis, spin-polarised): 14 min on 32 vCPUs (AMD EPYC).", "Together these used 41 vCPU-hours."]}}